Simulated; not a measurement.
{"formula": "HoSI", "space_group": "Pmmn", "property": "electronic permittivity and Born charges", "method": {"name": "HSE06 perturbation theory, with the ions held, on the structure from r²SCAN+rVV10", "program": "our DFT code", "known_error": "In our tests of HSE06 on 19 crystals without moments, the electronic permittivity was typically 2% from the measured one, and at worst 35% too low, but no tested crystal had 4f in the core."}, "notes": ["The indices and the reflectance, at normal incidence, hold well below the gap and above the vibrations, and the polarisability is by Clausius and Mossotti's relation. A single permittivity is a mean over directions, and the single index and the reflectance follow from the mean electronic permittivity. The principal indices are listed lowest first, and the birefringence is their spread.", "Tensors have x along a and y in the plane of a and b, and a Born tensor is that of the atom at its site's listed position, with a row for each direction of the field.", "The structure's stability wasn't tested in HSE06.", "The values leave out spin–orbit coupling.", "The remaining notes are on the crystal's structure and ground state.", "Ho is calculated as trivalent, with its 4f electrons held in the core, so their moment and levels are left out. Its PAW file is pslibrary's, regenerated with an added f projector that was set by agreement with VASP.", "The gap in r²SCAN+rVV10 is usually too narrow, but the 4f levels that are left out, above all Pr's and Tb's, can really lie inside a wide gap, and make the real one narrower still.", "With spin–orbit coupling a gap in r²SCAN+rVV10 is usually too narrow, so it needn't be nearer the real one than the gap without.", "The ground state's values with spin–orbit coupling are our DFT code's without it, plus the changes that VASP finds in r²SCAN, since our DFT code can't add it with our PAW files that hold 4f electrons in the core."], "caution": "Some of these results are doubtful; see the notes after them.", "values": {"electronic_permittivity": 4.42, "refractive_index": 2.1, "principal_refractive_indices": [1.996, 2.107, 2.198], "birefringence": 0.202, "reflectance_below_the_gap": 0.126, "electronic_polarisability_Å3_per_formula_unit": 12.7, "electronic_permittivity_tensor": [[4.83, 0, 0], [0, 4.44, 0], [0, 0, 3.98]], "born_charges_e": [{"site": "Ho", "mean": 3.58, "tensor": [[4.16, 0, 0], [0, 3.96, 0], [0, 0, 2.63]]}, {"site": "S", "mean": -2.45, "tensor": [[-2.41, 0, 0], [0, -3.54, 0], [0, 0, -1.41]]}, {"site": "I", "mean": -1.13, "tensor": [[-1.75, 0, 0], [0, -0.42, 0], [0, 0, -1.22]]}]}, "structure": {"origin_choice": 2, "cell": {"a": 4.133, "b": 5.307, "c": 9.135}, "sites": [["Ho", "2a", 0.25, 0.25, 0.1209], ["S", "2b", 0.25, 0.75, 0.0724], ["I", "2b", 0.25, 0.75, 0.6393]], "relaxed_in": "r²SCAN+rVV10", "starting_structure": "a calculated one from the Materials Project"}, "ground_state": {"method": "r²SCAN+rVV10", "program": "our DFT code", "energy_above_hull_meV_per_atom": 0, "magnetic_order_without_4f_moments": "none"}, "notes_on_the_results": {"notes": ["The field's k-mesh was a little too coarse. So HSE06's response is corrected by two thirds of the change that r²SCAN shows from that mesh to a converged one, since HSE06's electronic permittivity changed by about that share in our tests. Uncorrected, the mean electronic permittivity is 4.33.", "Light that passes straight through the layers has indices of 2.107 and 2.198, which differ by 0.091.", "The remaining notes are on the crystal's structure and ground state.", "The ground state's band edges weren't searched for again with spin–orbit coupling, so its gap with that may be too wide."]}, "run_times": {"this_property": ["Our DFT code, HSE06 single point (6 atoms, 24 k-points): 28 s on 16 vCPUs (AMD EPYC).", "Our DFT code, HSE06 DFPT permittivity and Born charges with their ground state (6 atoms, 24 k-points): 7.9 min on 16 vCPUs (AMD EPYC).", "Our DFT code, r²SCAN DFPT permittivity and Born charges with their ground state (6 atoms, 24 k-points): 54 s on 4 vCPUs (AMD EPYC).", "Our DFT code, r²SCAN DFPT permittivity and Born charges with their ground state (6 atoms, 105 k-points, 192-point k-mesh for the field's response in a reduced basis, 576-point k-mesh for the sum of the electric susceptibility): 73 s on 16 vCPUs (AMD EPYC).", "Together these used 2.6 vCPU-hours."]}}